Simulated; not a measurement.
{"formula": "C10H20N2O8", "space_group": "Pc", "property": "band gap", "method": {"name": "HSE06, without phonons or spin–orbit coupling, but for the values that name the coupling", "program": "dft", "known_error": "In our tests on crystals of molecules or rare-gas atoms, HSE06's gap was 2 to 4.6 eV narrower than our G₀W₀'s and 3.8 narrower than one measured band gap, though 0.3 above one edge of absorption."}, "structure": {"cell": {"a": 8.987, "b": 6.738, "c": 11.376, "beta": 114.3}, "sites": [["C", "2a", 0, -0.0005, 0], ["C", "2a", 0.049, 0.2806, 0.1567], ["C", "2a", 0.1986, 0.2071, 0.2715], ["C", "2a", 0.393, 0.2636, 0.675], ["C", "2a", 0.4873, 0.1051, 0.6403], ["C", "2a", 0.5599, 0.4769, 0.1359], ["C", "2a", 0.6551, 0.3646, 0.602], ["C", "2a", 0.7704, 0.2197, 0.985], ["C", "2a", 0.8993, 0.1815, 0.4403], ["C", "2a", 0.9275, 0.1193, 0.0792], ["H", "2a", -0.0114, 0.3873, 0.1956], ["H", "2a", 0.004, 0.0955, 0.9241], ["H", "2a", 0.0912, 0.3637, 0.0939], ["H", "2a", 0.1246, 0.0444, 0.5613], ["H", "2a", 0.2273, 0.4426, 0.8757], ["H", "2a", 0.2207, 0.2139, 0.8856], ["H", "2a", 0.2856, 0.3124, 0.591], ["H", "2a", 0.3554, 0.2064, 0.7482], ["H", "2a", 0.4077, 0.0196, 0.0928], ["H", "2a", 0.4309, 0.4555, 0.2536], ["H", "2a", 0.4561, 0.4227, 0.0517], ["H", "2a", 0.4567, 0.2232, 0.4614], ["H", "2a", 0.5903, 0.0502, 0.7255], ["H", "2a", 0.6025, 0.4027, 0.8125], ["H", "2a", 0.6183, 0.0708, 0.5305], ["H", "2a", 0.6393, 0.3523, 0.1829], ["H", "2a", 0.6931, 0.4187, 0.5285], ["H", "2a", 0.7623, 0.3178, 0.6863], ["H", "2a", 0.9185, 0.464, 0.4293], ["H", "2a", 0.9941, 0.0412, 0.7296], ["O", "2a", 0.1954, 0.3361, 0.9184], ["O", "2a", 0.2054, 0.033, 0.3116], ["O", "2a", 0.3119, 0.3342, 0.3243], ["O", "2a", 0.6357, 0.1733, 0.983], ["O", "2a", 0.7509, 0.1814, 0.385], ["O", "2a", 0.7894, 0.3511, 0.9115], ["O", "2a", 0.8875, 0.0065, 0.6619], ["O", "2a", 0.9898, 0.3434, 0.4557], ["N", "2a", 0.4976, 0.4406, 0.7284], ["N", "2a", 0.5527, 0.1853, 0.5494]], "relaxed_in": "r²SCAN+rVV10", "starting_structure": "a measured one from the Crystallography Open Database"}, "values": {"band_gap_eV": 6.53, "gap_type": "direct", "valence_top_at": "Γ", "conduction_bottom_at": "Γ", "least_direct_gap_eV": 6.53, "band_gap_with_spin_orbit_eV": 6.53}, "ground_state": {"method": "r²SCAN+rVV10", "program": "dft", "energy_above_hull_meV_per_atom": 127, "band_gap_eV": 5.22, "magnetic_order": "none"}, "notes_on_the_results": {"notes": ["Spin–orbit coupling doesn't change the gap in r²SCAN on this structure, and so is taken not to change HSE06's."]}, "run_times": {"this_property": ["HSE06 single point with band energies (80 atoms, 12 k-points, bands at 6 k-points): 72 s on 16 vCPUs (Intel Xeon).", "r²SCAN single point, 2 runs (80 atoms): 20 s (18 k-points) and 26 s (72 k-points) on 16 vCPUs.", "r²SCAN single point with band energies, 2 runs (80 atoms, 18 k-points): 21 s (bands at 11 k-points) and 67 s (bands at 55 k-points) on 16 vCPUs (Intel Xeon).", "r²SCAN+SOC single point with band energies (80 atoms, 18 k-points, with a search for the band edges over many further k-points): 2.1 min on 16 vCPUs (AMD EPYC).", "Together these used 88 vCPU-minutes.", "Of these, the runs added for a study of the band edges with spin–orbit coupling (methods run: r²SCAN, r²SCAN+SOC) used 69 vCPU-minutes.", "A calculation may also rest on runs that weren't added for it."]}}